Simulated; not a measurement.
{"case": "Ge in place of Si at the interface of TiSi(010) on Si(110)", "method": "The results below are calculated by density functional theory, and not measured. Each follows the name of its functional. The learned potential PET-MAD relaxed 292 starting structures. From its lowest, r²SCAN in our DFT code (PAW, 500 eV, Gaussian smearing of 0.1 eV) relaxed 16 to 0.02 eV/Å on a shifted 3×3 k-mesh, and gave the listed sites' values on 6×5. The slab has a dipole correction. Its two ends are held, at the distance that PET-MAD's relaxation or else the clean cell gave, unless r²SCAN's stress across it was over 0.3 GPa and so reset that. HSE06, also in our DFT code, ran on the whole cell at r²SCAN's structures. Its value is its difference from r²SCAN on 4×3, added to r²SCAN's. Taking that on 3×3 instead moves the energies and shifts that are given by up to 0.01 eV. For 5 of HSE06's sites our DFT code warned that a state with a gap or unpaired electrons might lie lower, which wasn't pursued. Band edges are the bulk crystal's in the same functional, placed in the cell by the potential at its atoms. For the lower density, only each region's lowest site, and any undistorted rival of a distorted one, were relaxed again by r²SCAN in a wider cell, with spin where they had it and values on 3×3. The meshes leave a change of under about 0.03 eV between the densities unresolved. A site has spin only where a moment is given. Nothing has spin–orbit coupling.", "check_against_measurements": "This method failed its check against measurements: r²SCAN missed 14 segregation and partition energies at silicides and germanides by 0.46 eV (root mean square), against 0.28 eV for guessing zero, though nearly all of those rest on one study each and about half weren't at equilibrium. Its shifts at the lowest site missed 22 measured changes in the effective barrier, mostly at unknown densities of dopant, by 0.26 eV, against 0.29 eV for guessing no change, and had the right sign for only 11 of the 15 that were 0.1 eV or more. No measurement tested the segregation energy from the semiconductor's interior, which site is lowest, the barriers themselves, or any value in HSE06 or at the lower density.", "numerical_checks": "In 24 cases at contacts, r²SCAN single points in VASP came within 0.08 eV of our DFT code's for one segregation energy each and any shift, and a finer k-mesh moved those by up to 0.04 eV. A longer search found no lower site for that energy but for a form of Se in Si that only a dense sheet can take. A slab thinner by a fifth moved four dopants' energies at one contact by up to 0.07 eV from the semiconductor's interior and 0.13 eV from the metal's.", "limits": "This is one ordered interface at 0 K, with one dopant atom in each cell. It has no steps, dislocations, vacancies, clusters or second phases, which can dominate a real sample, and nothing tests whether so much of the dopant would dissolve.", "interface": "Calculated figures here are r²SCAN's, unless another method is named. TiSi (FeB type, space group Pnma, with a = 6.51, b = 3.63 and c = 4.99 Å before straining) is laid with its (010) face on Si(110), and its [1 0 −1] direction along the semiconductor's [0 0 1]. The semiconductor has r²SCAN's own lattice, and the contact is strained to fit it, by −0.2% along that direction and −2.8% across it, with a shear strain of 3.8%. That leaves it under a mean compression of 5.2 GPa, which a relaxed film lacks. That stress raises a dopant's energy inside the contact by about 0.16 eV for each 5 Å³ that it adds, and does the opposite for one that shrinks the crystal. This orientation was picked because it fits a small cell, and needn't be the one in which a real film grows. The Si ends in a plane of 6 Si. The next plane has 2 Si, and the one over it 4 Ti and 4 Si. At the interface, 2 Si lie off the contact's own sites, and are counted with it. The bonds from the semiconductor to the contact, up to 1.2 times the sum of the covalent radii, are 7 Si–Ti of 2.59 to 3.10 Å and 6 Si–Si of 2.33 to 2.62 Å. The slab has 29 Å of the semiconductor under 16 Å of the contact. The contact's far face is held on the strained crystal's sites, and is bare. The clean slab is calculated without spin, though r²SCAN would give that face moments of up to 0.3 μB an atom. Hydrogen closes every bond of the semiconductor's far face. The learned potential PET-MAD searched over where each crystal ends and how the two lie, with single atoms of Ti and Si added or removed, and r²SCAN relaxed 10 of its lowest structures. The lowest of those was taken. Short anneals with that potential then found no lower arrangement of the same atoms. The search may have missed a lower structure, and kept only abrupt ones, so any mixing or further reaction of the two crystals is left out. The structure wasn't compared with a measured one.", "definitions": "The segregation energy is that of the cell with Ge on the lowest site found at the interface, less that with it on the lowest found in one side's interior, both in place of Si. It is negative where the dopant prefers the interface, which reaches from about 4.8 Å under the boundary to 4.4 Å over it. The boundary is the height at which Si, below, meets TiSi. The energies in sites count from that lowest site at the interface. Every cell is neutral and has one dopant, so in an interior too the dopants form a sheet. Its carriers can pass to the other side, 1 to 2 nm away, so that reference isn't a bulk crystal's at a set Fermi level. The shift is the doped cell's barrier for electrons less the clean cell's, from the electrostatic potential at the deep atoms of each side, so that it includes any band bending in the first 1 to 2 nm. The barrier for holes changes by as much the other way. A barrier lies between the Fermi level and a band edge of bulk Si, and is negative where the Fermi level is in that band. Ge was also tried in place of Ti or as an interstitial, with DFT only where the potential put that near the lowest. Sites that replace different atoms are compared at the chemical potentials that the crystals Si and TiSi set.", "warnings": ["Some of these results are doubtful; see the notes after them."], "dopant_density_in_1e14_per_cm2": 1.59, "segregation_energy_eV": {"from the interior of Si": {"r2SCAN": -0.09, "HSE06": -0.1}, "from the interior of TiSi": {"r2SCAN": -0.49, "HSE06": -0.51}}, "electron_barrier_shift_eV": {"r2SCAN": 0.0, "HSE06": 0.0}, "lowest_site_at_the_interface": {"relaxed_in": "r2SCAN", "place": "the first atomic layer of Si", "sort": "in place of Si", "height_over_the_boundary_A": -0.5, "neighbours": "4 Si at 2.40 to 2.88 Å and 2 Ti at 2.79 to 3.10 Å", "replaces_atom": 85}, "partition_energy_eV": {"inside TiSi less inside Si": {"r2SCAN": 0.39, "HSE06": 0.41}}, "barriers_eV": {"r2SCAN": {"clean": {"for electrons": 0.29, "for holes": 0.49}, "doped": {"for electrons": 0.29, "for holes": 0.49}}, "HSE06": {"clean": {"for electrons": 0.42, "for holes": 0.73}, "doped": {"for electrons": 0.42, "for holes": 0.73}}}, "at_a_lower_density_in_r2SCAN": {"dopant_density_in_1e14_per_cm2": 0.8, "segregation_energy_eV": {"from the interior of Si": -0.09, "from the interior of TiSi": -0.48}, "electron_barrier_shift_eV": 0.0, "neighbours_at_the_interface": "4 Si at 2.40 to 2.87 Å and 2 Ti at 2.78 to 3.11 Å"}, "sites": [{"relaxed_in": "r2SCAN", "place": "the interior of Si", "sort": "in place of Si", "height_over_the_boundary_A": -16.1, "neighbours": "4 Si at 2.39 Å", "replaces_atom": 45, "counts_as_the_interface": false, "energy_eV": {"r2SCAN": 0.09, "HSE06": 0.1}}, {"relaxed_in": "r2SCAN", "place": "the fifth atomic layer of Si", "sort": "in place of Si", "height_over_the_boundary_A": -8.4, "neighbours": "4 Si at 2.39 to 2.40 Å", "replaces_atom": 53, "counts_as_the_interface": false, "energy_eV": {"r2SCAN": 0.09}}, {"relaxed_in": "r2SCAN", "place": "the third atomic layer of Si", "sort": "in place of Si", "height_over_the_boundary_A": -4.5, "neighbours": "4 Si at 2.39 to 2.42 Å", "replaces_atom": 81, "counts_as_the_interface": true, "energy_eV": {"r2SCAN": 0.07, "HSE06": 0.08}, "electron_barrier_shift_eV": {"r2SCAN": 0.0, "HSE06": 0.0}}, {"relaxed_in": "r2SCAN", "place": "the second atomic layer of Si", "sort": "in place of Si", "height_over_the_boundary_A": -2.6, "neighbours": "4 Si at 2.40 to 2.42 Å", "replaces_atom": 83, "counts_as_the_interface": true, "energy_eV": {"r2SCAN": 0.08}, "electron_barrier_shift_eV": {"r2SCAN": -0.02}}, {"relaxed_in": "r2SCAN", "place": "the second atomic layer of Si", "sort": "in place of Si", "height_over_the_boundary_A": -2.6, "neighbours": "4 Si at 2.39 to 2.44 Å", "replaces_atom": 99, "counts_as_the_interface": true, "energy_eV": {"r2SCAN": 0.07, "HSE06": 0.08}, "electron_barrier_shift_eV": {"r2SCAN": -0.01, "HSE06": -0.01}}, {"relaxed_in": "r2SCAN", "place": "the first atomic layer of Si", "sort": "in place of Si", "height_over_the_boundary_A": -0.5, "neighbours": "4 Si at 2.40 to 2.88 Å and 2 Ti at 2.79 to 3.10 Å", "replaces_atom": 85, "counts_as_the_interface": true, "energy_eV": {"r2SCAN": 0.0, "HSE06": 0.0}, "electron_barrier_shift_eV": {"r2SCAN": 0.0, "HSE06": 0.0}}, {"relaxed_in": "r2SCAN", "place": "the interior of TiSi", "sort": "in place of Si", "height_over_the_boundary_A": 7.1, "neighbours": "2 Si at 2.44 Å and 7 Ti at 2.49 to 2.74 Å", "replaces_atom": 134, "counts_as_the_interface": false, "energy_eV": {"r2SCAN": 0.49, "HSE06": 0.51}}], "change_in_an_electrons_potential_energy": {"about": "In r²SCAN, with the dopant on that lowest site: the median over the other atoms in slices of 4 Å, against the deep atoms of Si.", "height_over_the_boundary_A": [-30, -27, -23, -18, -13, -9, -6, -2, 2, 6, 10, 14, 16], "eV": [0.0, 0.0, 0.0, 0.0, 0.0, 0.0, 0.0, 0.0, 0.0, 0.0, 0.0, 0.0, 0.0]}, "structures": {"about": "Cartesian positions in Å, both relaxed in r²SCAN. The doped one has the lowest site at the interface, and began from PET-MAD's relaxed structure. Atoms count from 1.", "cell": [[3.8496, 5.4442, 0.0], [-7.6993, 5.4442, 0.0], [0.0, 0.0, 60.0668]], "boundary_z": 37.27, "held_atoms": [1, 2, 3, 4, 13, 14, 15, 16, 25, 26, 27, 28, 37, 38, 39, 40, 41, 42, 149, 150, 151, 152, 153, 154, 155, 156, 169, 170, 171, 172, 173, 174, 175, 176], "clean": ["Si -3.870 5.435 7.718", "Si -1.946 6.774 7.718", "Si -1.946 8.147 9.627", "Si -3.870 4.062 9.627", "Si -3.870 5.424 11.549", "Si -1.945 6.785 11.549", "Si -1.944 8.146 13.472", "Si -3.869 4.063 13.472", "Si -3.868 5.424 15.397", "Si -1.943 6.785 15.397", "Si -1.943 8.146 17.322", "Si -3.867 4.063 17.322", "Si 3.829 5.435 7.717", "Si -5.795 6.774 7.717", "Si 1.904 2.703 9.626", "Si -3.870 9.506 9.626", "Si 3.830 5.424 11.548", "Si -5.794 6.785 11.548", "Si 1.905 2.702 13.471", "Si -3.869 9.507 13.471", "Si 3.831 5.424 15.395", "Si -5.793 6.785 15.395", "Si 1.907 2.702 17.319", "Si -3.867 9.507 17.320", "Si -0.021 5.435 7.717", "Si 1.904 6.774 7.717", "Si -1.946 2.703 9.626", "Si -0.021 4.062 9.626", "Si -0.020 5.424 11.549", "Si 1.905 6.785 11.548", "Si -1.944 2.702 13.472", "Si -0.019 4.063 13.472", "Si -0.019 5.424 15.397", "Si 1.906 6.785 15.396", "Si -1.943 2.702 17.321", "Si -0.018 4.063 17.322", "H -3.870 4.567 6.501", "H -1.946 7.642 6.501", "H -3.870 10.011 6.500", "H -5.794 7.641 6.500", "H -0.020 4.567 6.501", "H -1.945 2.198 6.501", "Si -3.867 5.424 19.248", "Si -1.942 6.785 19.248", "Si -1.942 8.145 21.174", "Si -3.866 4.063 21.173", "Si -3.866 5.423 23.099", "Si -1.941 6.785 23.100", "Si -1.941 8.144 25.027", "Si -3.866 4.062 25.026", "Si -3.866 5.420 26.955", "Si -1.942 6.783 26.956", "Si -1.943 8.137 28.888", "Si -3.867 4.055 28.883", "Si 3.833 5.424 19.244", "Si -5.791 6.786 19.243", "Si 1.909 2.703 21.166", "Si -3.866 9.508 21.168", "Si 3.835 5.425 23.091", "Si -5.789 6.786 23.088", "Si 1.911 2.705 25.009", "Si -3.863 9.509 25.014", "Si 3.839 5.428 26.936", "Si -5.786 6.789 26.928", "Si 1.916 2.714 28.841", "Si -3.856 9.514 28.859", "Si -0.017 5.424 19.247", "Si 1.908 6.785 19.245", "Si -1.942 2.702 21.169", "Si -0.017 4.063 21.172", "Si -0.016 5.424 23.098", "Si 1.909 6.785 23.093", "Si -1.941 2.702 25.017", "Si -0.016 4.064 25.024", "Si -0.016 5.424 26.952", "Si 1.911 6.784 26.940", "Si -1.939 2.699 28.863", "Si -0.016 4.065 28.880", "Si -3.873 5.412 30.814", "Si -1.949 6.777 30.822", "Si -1.957 8.107 32.773", "Si -3.889 4.034 32.742", "Si -3.887 5.393 34.677", "Si -1.949 6.738 34.726", "Si -2.080 7.944 36.746", "Si -4.039 3.983 36.582", "Si -3.848 10.880 30.779", "Si -5.777 6.797 30.752", "Si 1.938 2.745 32.643", "Si -3.837 9.536 32.710", "Si 0.026 0.054 34.607", "Si -5.761 6.829 34.536", "Si 2.049 2.935 36.284", "Si -3.714 9.740 36.615", "Si -0.017 5.426 30.813", "Si 1.913 6.780 30.781", "Si -1.945 2.708 32.690", "Si -0.016 4.061 32.741", "Si -0.009 5.392 34.701", "Si 1.890 6.778 34.590", "Si -2.051 2.660 36.531", "Si -0.061 4.017 36.655", "Ti 1.283 3.524 38.951", "Ti -7.450 5.613 38.976", "Si -0.340 5.495 38.693", "Si -1.035 2.499 38.875", "Ti -1.170 4.171 40.784", "Ti 1.240 3.502 42.593", "Ti -7.474 5.580 42.590", "Ti 1.639 6.272 40.656", "Si 0.246 1.966 40.794", "Si -0.033 5.640 42.552", "Si -1.223 2.342 42.585", "Si -4.755 9.577 40.792", "Ti -1.151 4.175 44.399", "Ti 1.645 6.260 44.406", "Si 0.252 1.948 44.417", "Si -4.762 9.583 44.425", "Ti -2.688 6.306 38.860", "Ti -3.601 2.720 38.799", "Si -3.770 8.521 38.936", "Si -5.036 4.799 38.818", "Ti -5.006 6.885 40.763", "Ti -2.602 6.204 42.540", "Ti -3.651 2.860 42.541", "Ti -2.185 8.980 40.799", "Si -3.597 4.656 40.682", "Si -3.902 8.329 42.608", "Si -5.032 5.088 42.573", "Si -0.919 6.832 40.683", "Ti -5.015 6.884 44.422", "Ti -2.191 8.996 44.403", "Si -3.590 4.670 44.398", "Si -0.912 6.859 44.396", "Si -5.215 6.891 38.025", "Si 1.828 6.035 37.887", "Ti 1.243 3.489 46.245", "Ti -7.487 5.585 46.249", "Si -0.045 5.621 46.237", "Si -1.210 2.359 46.239", "Ti -1.163 4.175 48.072", "Ti 1.244 3.483 49.911", "Ti -7.496 5.581 49.913", "Ti 1.651 6.263 48.072", "Si 0.250 1.952 48.071", "Si -0.045 5.618 49.897", "Si -1.207 2.355 49.897", "Si -4.760 9.579 48.072", "Ti -1.162 4.168 51.736", "Ti 1.244 3.487 53.567", "Ti -7.494 5.583 53.567", "Ti 1.649 6.264 51.736", "Si 0.251 1.951 51.736", "Si -0.045 5.616 53.567", "Si -1.208 2.355 53.567", "Si -4.762 9.579 51.736", "Ti -2.606 6.205 46.234", "Ti -3.646 2.857 46.238", "Si -3.887 8.338 46.244", "Si -5.050 5.076 46.240", "Ti -5.014 6.892 48.073", "Ti -2.607 6.204 49.912", "Ti -3.648 2.858 49.912", "Ti -2.193 8.986 48.073", "Si -3.598 4.673 48.069", "Si -3.894 8.339 49.897", "Si -5.054 5.077 49.898", "Si -0.912 6.856 48.069", "Ti -5.011 6.890 51.736", "Ti -2.606 6.209 53.567", "Ti -3.645 2.861 53.567", "Ti -2.201 8.986 51.736", "Si -3.599 4.673 51.736", "Si -3.894 8.338 53.567", "Si -5.058 5.077 53.567", "Si -0.912 6.857 51.736"], "doped": ["Si -3.870 5.435 7.688", "Si -1.946 6.774 7.688", "Si -1.946 8.147 9.597", "Si -3.870 4.062 9.597", "Si -3.867 5.424 11.519", "Si -1.942 6.785 11.520", "Si -1.940 8.147 13.443", "Si -3.864 4.064 13.443", "Si -3.862 5.425 15.368", "Si -1.937 6.787 15.368", "Si -1.935 8.147 17.293", "Si -3.859 4.065 17.293", "Si 3.829 5.435 7.687", "Si -5.795 6.774 7.687", "Si 1.904 2.703 9.596", "Si -3.870 9.506 9.596", "Si 3.832 5.424 11.518", "Si -5.792 6.785 11.518", "Si 1.910 2.703 13.442", "Si -3.864 9.508 13.442", "Si 3.837 5.425 15.366", "Si -5.787 6.787 15.366", "Si 1.915 2.704 17.290", "Si -3.859 9.509 17.291", "Si -0.021 5.435 7.687", "Si 1.904 6.774 7.687", "Si -1.946 2.703 9.596", "Si -0.021 4.062 9.596", "Si -0.018 5.424 11.519", "Si 1.907 6.785 11.519", "Si -1.940 2.702 13.442", "Si -0.015 4.064 13.443", "Si -0.013 5.425 15.368", "Si 1.913 6.787 15.367", "Si -1.935 2.703 17.292", "Si -0.010 4.065 17.293", "H -3.870 4.567 6.471", "H -1.946 7.642 6.471", "H -3.870 10.011 6.471", "H -5.794 7.641 6.470", "H -0.020 4.567 6.471", "H -1.945 2.198 6.471", "Si -3.857 5.426 19.219", "Si -1.932 6.787 19.219", "Si -1.930 8.148 21.144", "Si -3.854 4.065 21.145", "Si -3.852 5.426 23.071", "Si -1.927 6.788 23.070", "Si -1.925 8.147 24.996", "Si -3.850 4.065 24.998", "Si -3.848 5.424 26.926", "Si -1.924 6.787 26.923", "Si -1.923 8.142 28.852", "Si -3.846 4.060 28.854", "Si 3.843 5.426 19.215", "Si -5.781 6.788 19.215", "Si 1.921 2.705 21.138", "Si -3.853 9.510 21.140", "Si 3.849 5.428 23.063", "Si -5.775 6.789 23.061", "Si 1.927 2.708 24.982", "Si -3.847 9.512 24.987", "Si 3.857 5.431 26.910", "Si -5.768 6.792 26.903", "Si 1.936 2.717 28.817", "Si -3.837 9.518 28.834", "Si -0.007 5.426 19.218", "Si 1.918 6.787 19.217", "Si -1.930 2.704 21.141", "Si -0.005 4.066 21.144", "Si -0.002 5.426 23.070", "Si 1.923 6.788 23.066", "Si -1.925 2.705 24.990", "Si 0.000 4.066 24.996", "Si 0.002 5.427 26.924", "Si 1.928 6.788 26.912", "Si -1.919 2.703 28.836", "Si 0.004 4.069 28.853", "Si -3.850 5.418 30.785", "Si -1.926 6.782 30.783", "Si -1.931 8.118 32.726", "Si -3.865 4.043 32.715", "Si -3.858 5.405 34.649", "Si -1.913 6.732 34.652", "Ge -2.041 7.948 36.716", "Si -3.948 4.069 36.608", "Si -3.827 10.884 30.756", "Si -5.755 6.800 30.728", "Si 1.962 2.745 32.620", "Si -3.816 9.542 32.690", "Si 0.046 0.061 34.590", "Si -5.738 6.836 34.521", "Si 2.057 2.942 36.274", "Si -3.734 9.778 36.619", "Si 0.005 5.429 30.786", "Si 1.934 6.785 30.755", "Si -1.924 2.713 32.665", "Si 0.010 4.060 32.712", "Si 0.021 5.388 34.672", "Si 1.912 6.786 34.565", "Si -2.030 2.661 36.513", "Si -0.051 4.023 36.639", "Ti 1.282 3.526 38.947", "Ti -7.454 5.610 38.978", "Si -0.342 5.497 38.684", "Si -1.035 2.498 38.865", "Ti -1.173 4.172 40.776", "Ti 1.234 3.501 42.594", "Ti -7.477 5.579 42.588", "Ti 1.634 6.272 40.650", "Si 0.242 1.966 40.791", "Si -0.037 5.641 42.548", "Si -1.227 2.342 42.582", "Si -4.763 9.575 40.794", "Ti -1.154 4.175 44.398", "Ti 1.642 6.259 44.404", "Si 0.248 1.947 44.415", "Si -4.765 9.582 44.424", "Ti -2.698 6.289 38.856", "Ti -3.599 2.731 38.791", "Si -3.786 8.513 38.943", "Si -5.043 4.807 38.841", "Ti -5.011 6.880 40.763", "Ti -2.605 6.204 42.538", "Ti -3.655 2.858 42.541", "Ti -2.192 8.977 40.802", "Si -3.599 4.654 40.691", "Si -3.907 8.327 42.609", "Si -5.036 5.086 42.576", "Si -0.922 6.832 40.673", "Ti -5.019 6.882 44.423", "Ti -2.194 8.994 44.405", "Si -3.592 4.669 44.398", "Si -0.915 6.857 44.395", "Si -5.229 6.887 38.015", "Si 1.828 6.034 37.877", "Ti 1.241 3.488 46.244", "Ti -7.489 5.584 46.248", "Si -0.047 5.621 46.236", "Si -1.213 2.358 46.238", "Ti -1.164 4.174 48.071", "Ti 1.243 3.483 49.910", "Ti -7.496 5.581 49.912", "Ti 1.649 6.262 48.071", "Si 0.248 1.952 48.070", "Si -0.046 5.618 49.897", "Si -1.207 2.355 49.897", "Si -4.762 9.579 48.071", "Ti -1.162 4.168 51.736", "Ti 1.244 3.487 53.567", "Ti -7.494 5.583 53.567", "Ti 1.649 6.264 51.736", "Si 0.251 1.951 51.736", "Si -0.045 5.616 53.567", "Si -1.208 2.355 53.567", "Si -4.762 9.579 51.736", "Ti -2.608 6.204 46.234", "Ti -3.648 2.856 46.237", "Si -3.890 8.337 46.244", "Si -5.052 5.075 46.241", "Ti -5.016 6.891 48.073", "Ti -2.608 6.204 49.912", "Ti -3.649 2.858 49.912", "Ti -2.195 8.986 48.073", "Si -3.599 4.673 48.069", "Si -3.895 8.339 49.897", "Si -5.055 5.077 49.898", "Si -0.914 6.855 48.068", "Ti -5.011 6.890 51.736", "Ti -2.606 6.209 53.567", "Ti -3.645 2.861 53.567", "Ti -2.201 8.986 51.736", "Si -3.598 4.673 51.736", "Si -3.894 8.338 53.567", "Si -5.058 5.077 53.567", "Si -0.912 6.857 51.736"]}, "notes_on_the_results": {"warnings": ["In r²SCAN the fit leaves TiSi under a mean pressure of 5.2 GPa, which can move a misfitting dopant's energy there by tenths of an eV from a relaxed film's."]}, "run_times": ["r²SCAN relaxation in our DFT code, 17 runs (176 to 177 atoms): 258 to 414 s each on 16 vCPUs (AMD EPYC).", "search of the dopant's sites with the learned potential PET-MAD (176 atoms): 610 s on 16 vCPUs (Intel Xeon).", "r²SCAN single point in our DFT code, 26 runs (2 to 176 atoms): 3 to 990 s each on 16 vCPUs (AMD EPYC).", "HSE06 single point in our DFT code, 12 runs (176 atoms): 271 to 483 s each on 32 vCPUs (AMD EPYC).", "r²SCAN relaxation in our DFT code, 4 runs (352 atoms): 322 to 1,010 s each on 32 vCPUs (AMD EPYC).", "r²SCAN single point in our DFT code, 4 runs (352 atoms): 238 to 523 s each on 32 vCPUs (AMD EPYC).", "r²SCAN band edges of a bulk crystal in our DFT code, 2 runs (2 atoms): 5 s each on 16 vCPUs (AMD EPYC).", "HSE06 band edges of a bulk crystal in our DFT code (2 atoms): 7 s on 16 vCPUs (AMD EPYC)."]}